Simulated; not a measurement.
{"formula": "FeRh4Si2", "space_group": "R-3m", "property": "surface energy and work function", "of": {"face": "(0 1 -1 2)", "terminations": ["2 Rh, with 2 Si at 0.83 Å beneath it as cut", "Fe, with 2 Rh at 0.83 Å beneath it as cut"]}, "method": {"name": "r²SCAN on a slab", "program": "dft", "known_error": "In our r²SCAN tests on four faces of Fe and Ni, work functions were 0.25 to 1.0 eV too low, and Fe's mean surface energy matched measurement; other magnets' are untested."}, "notes": ["The slab was started in the crystal's magnetic order, and no other was tried at the face.", "The surface stress is rough: in our test on one face of a metal, it went from 0.8 to 1.9 N/m with the mesh and the thickness.", "The moments are sizes, for each element's outermost atoms, however deep those lie. Each is within a sphere whose radius is about 0.4 of its atom's shortest bond, so a change in that bond at the face changes the value by that alone.", "The cut breaks 20.9 Rh–Rh (2.87 to 2.89 Å), 13.9 Fe–Rh (2.49 to 2.51 Å), 13.9 Rh–Si (2.47 to 2.52 Å) and 10.4 Fe–Si (2.93 Å) bonds per nm², for the two new faces together.", "The slab's two sides differ, so its energy and stress are their means, and any pair of numbers is in the order of the terminations.", "The slab is bare and stoichiometric. A learned potential (PET-OMat) chose its cut and starting positions, from which r²SCAN relaxed it, with its middle held. A reconstruction may have been missed, and no other thickness was tried.", "The remaining notes are on the crystal's structure and ground state.", "r²SCAN can give a metal moments that are too large, or that the real one lacks, and can choose the wrong order."], "caution": "The crystal's structure or ground state is in some doubt; see the notes after the results.", "values": {"mean_surface_energy_J_per_m2": 2.08, "work_function_eV": [4.62, 4.0], "mean_tensile_surface_stress_averaged_over_directions_N_per_m": 2.6, "outer_atoms_move_out_from_slab_middle_A": [{"Rh": {"least": -0.2, "greatest": -0.09}}, {"Fe": 0.06}], "moment_within_spheres_of_topmost_atoms_μB": [{"Rh": 0.32, "Fe": 3.3}, {"Rh": 0.35, "Fe": 3.35}], "their_moment_within_spheres_in_the_crystal_μB": [{"Rh": 0.27, "Fe": 3.29}, {"Rh": 0.27, "Fe": 3.29}]}, "structure": {"cell": {"a": 4.066, "c": 19.99}, "sites": [["Fe", "3a", 0, 0, 0], ["Rh", "6c", 0, 0, 0.1255], ["Rh", "6c", 0, 0, 0.3753], ["Si", "6c", 0, 0, 0.2455]], "relaxed_in": "r²SCAN", "starting_structure": "a calculated one from the Alexandria database", "slab": {"atoms": 28, "thickness_A": 13.3, "surface_cell": {"a": 4.07, "b": 7.06, "gamma": 90.0}}}, "ground_state": {"method": "r²SCAN", "program": "dft", "energy_above_hull_meV_per_atom": 0, "magnetic_order": "ferromagnetic", "kind_of_order_is_decided_in_this_method": false}, "notes_on_the_results": {"notes": ["Another cut of this face gives 2.08 J/m².", "The remaining notes are on the crystal's structure and ground state.", "The magnetic order is undecided, since the lowest states are too close to rank with confidence."]}, "run_times": {"this_property": ["The learned potential PET-OMat, first guess at the structure, which DFT may not use (7 atoms): 8 s on 4 vCPUs (Intel Xeon).", "The learned potential PET-OMat, screening and relaxations of candidate slabs, 3 runs (at most 96 atoms): from 37 s (1 face) to 3.0 min (14 faces) on 16 vCPUs, summing to 4.4 min.", "r²SCAN relaxation in a fixed cell (14 atoms, 81 k-points, spin-polarised, cell with vacuum, 4 steps): 32 s on 4 vCPUs (Intel Xeon 6975P-C).", "r²SCAN relaxation in a fixed cell, 3 runs (spin-polarised, cell with vacuum): from 94 s (21 atoms, 81 k-points, 5 steps) to 7.0 min (56 atoms, 30 k-points, 5 steps) on 16 vCPUs (Intel Xeon), summing to 13 min.", "r²SCAN single point, 2 runs (spin-polarised): 35 s (14 atoms, 196 k-points, cell with vacuum) and 65 s (7 atoms, 1,960 k-points) on 4 vCPUs (Intel Xeon 6975P-C).", "r²SCAN single point, 6 runs (spin-polarised): from 33 s (7 atoms, 2,128 k-points) to 3.8 min (28 atoms, 112 k-points, cell with vacuum) on 16 vCPUs, summing to 14 min.", "Together these used 8.4 vCPU-hours.", "These runs were for 4 cuts of its faces together."]}}